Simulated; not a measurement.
{"title": "Electromigration barriers: the Nb adatom on Al3Nb(110)", "crystal": {"formula": "Al3Nb", "structure": "D022", "space group": "I4/mmm (139)", "r²SCAN conventional cell's edges in Å, and its angles": [3.834, 3.834, 8.579, 90.0, 90.0, 90.0]}, "face": "An ideal cut, bare and relaxed, with no search for a reconstruction or segregation. It has Al outermost. Of this plane's 2 ideal cuts it's the lowest in r²SCAN, at the exact composition. Those cuts are all between whole layers. A face with only part of its top layer wasn't among them, and can be lower.", "method": "Plane-wave PAW DFT, in a periodic slab of 64 atoms, 9.4 Å thick, with its lowest layers held, about 15 Å of vacuum and a dipole correction, at the perfect crystal's lattice at 0 K, with no spin–orbit coupling or zero-point energy. The learned potential PET-MAD proposed the starting structures, and gives none of the values. Structures and vibrations are r²SCAN's, without spin, with 0.25 eV of Gaussian smearing and k-points about 0.21 Å⁻¹ apart. Energies are single points on an interpolated mesh that is twice as fine, extrapolated from 0.15 eV of smearing to none, each with a search for lower electronic and magnetic states at 0.31 Å⁻¹. PBEsol and RPBE take those structures, scaled to their own volumes of the crystal. The smooth cutoff's middle is 360 eV in r²SCAN and 360 eV in the others. The vibrations of the saddle of hop 4 were run separately, in 2 minutes on an H100, and aren't among its listed runs.", "lab_check": "This method missed its lab check. The main method differed from 11 measured barriers of a metal's own adatom, on faces of Al, Cu, Ir, Rh and W, by 22% on average (9 too high), and gave no value for 1 more. Our limit for passing is 20%. Vacancies, formation energies and compounds' faces are unchecked.", "our_tests": "In r²SCAN, on pure metals, larger slabs moved 47 defects' easiest barriers on average by 5% of their mean size (0.29 eV at most, and 8 by over 10%), their formation energies by 10% (0.22 eV, and 22), and 39 activation energies by 4% (0.28 eV, and 7). Denser k-points moved barriers and activation energies by under 1% on average, and δD's prefactor by up to twofold. Compounds' faces weren't tested so. A search can miss a lower form or route. ", "about": "As this defect travels it carries 1 Nb atom with it. A migration barrier is the highest saddle of the lowest route found on which the defect advances without end, over the lowest form that has the same atoms, which needn't lie on that route. How much it carries depends on its number too, so the activation energy adds its formation energy, with atoms taken from or given to the bulk. That is an effective energy at 300 °C, with the chemical potentials that the bulk's single defects set at the exact composition. δD is its number per area in equilibrium, with its vibrations' entropy, times its diffusion coefficient and an atom's volume, on a terrace with no steps or thermal expansion. Neither δD nor the activation energy is given where it forms for under 0.15 eV in this slab, since a face with so cheap a defect wouldn't stay as it was cut. Rates are from classical harmonic transition-state theory, with the forms in equilibrium with each other, and are poor for barriers under about 0.15 eV. All methods use r²SCAN's vibrations of all the free atoms, in which any mode under 0.9 THz counts as that, but for a saddle's unstable one. Diffusion is that of a walk on the listed hops. A hop with no prefactor of its own takes that of r²SCAN's limiting one, and a form with no vibrations of its own takes the entropy of r²SCAN's lowest. The walk's count of parallel paths can be threefold off. The temperatures stand for a working chip, an accelerated test and the hottest step in making its wiring, at zero pressure. The current's force isn't calculated here. Lengths are in Å, volumes in Å³, charges in e and moments in μB. Bader charges are rough, and are left out where the program found their basins unstable. In r²SCAN the Nb adatom on (110) rests at 0 K as Nb on Al's site and Al adatom, which is 0.44 eV lower, and its barrier counts from there.", "search": {"about": "The potential tried the extra atom's hops, alone and in exchange with a neighbour. The defect could have at most two further misplaced atoms or empty sites, within about 5 Å, and no deeper than 1.6 Å. It sought no saddle over 7 eV. r²SCAN screened the likely hops by single points, and refined the lowest routes by climbing-image elastic bands.", "on the potential": {"forms": 7, "elastic bands": 68}, "in r²SCAN": {"single points": 14, "relaxations": 6, "elastic bands": 4}}, "supercell": [[10.1489, 0.0, 0.0], [4.3537, 9.1676, 0.0], [0.0, 0.0, 24.0]], "top layers of the clean face, in r²SCAN": {"Al": {}, "Nb": {}}, "forms, with energies over each method's lowest": [{"form": 1, "energy, eV": {"r²SCAN": 0.0, "PBEsol": 0.0, "RPBE": 0.0}, "in r²SCAN": {"parts": [{"part": "Nb on Al's site", "site's depth under the top": 1.0, "neighbours": {"Nb": "1 at 2.72, 2 at 2.78", "Al": "1 at 2.74, 4 at 2.86, 4 at 2.89"}, "Bader charge": -0.1}, {"part": "Al adatom", "height over the top": 1.47, "straight beneath": "Nb, 2.7 down", "neighbours": {"Nb": "1 at 2.74", "Al": "4 at 2.85"}, "Bader charge": 0.08}], "the parts' distances from each other, from an antisite's lattice site": [2.51], "structure": {"elements, in order": "Al24Nb8Al24Nb9", "positions": [[0.0, 0.0, 6.5], [2.5372, 0.0, 7.8557], [1.0884, 2.2919, 7.8557], [3.6257, 2.2919, 9.2114], [1.0884, 2.2919, 10.5671], [2.5372, 0.0, 10.5671], [2.1769, 4.5838, 6.5], [4.7141, 4.5838, 7.8557], [3.2653, 6.8757, 7.8557], [5.8025, 6.8757, 9.2114], [3.2653, 6.8757, 10.5671], [4.7141, 4.5838, 10.5671], [5.0744, 0.0, 6.5], [7.6117, 0.0, 7.8557], [6.1629, 2.2919, 7.8557], [8.7001, 2.2919, 9.2114], [6.1629, 2.2919, 10.5671], [7.6117, 0.0, 10.5671], [7.2513, 4.5838, 6.5], [9.7885, 4.5838, 7.8557], [8.3397, 6.8757, 7.8557], [10.877, 6.8757, 9.2114], [8.3397, 6.8757, 10.5671], [9.7885, 4.5838, 10.5671], [3.6257, 2.2919, 6.5], [0.0, 0.0, 9.2114], [5.8025, 6.8757, 6.5], [2.1769, 4.5838, 9.2114], [8.7001, 2.2919, 6.5], [5.0744, 0.0, 9.2114], [10.877, 6.8757, 6.5], [7.2513, 4.5838, 9.2114], [-0.0042, -0.0029, 11.9195], [2.5605, -0.0353, 13.2669], [1.0668, 2.3276, 13.2661], [1.1225, 2.3221, 15.9738], [2.5791, 0.0172, 15.9755], [2.1668, 4.5996, 11.9089], [4.691, 4.6185, 13.266], [3.2597, 6.8948, 13.2764], [5.8024, 6.8754, 14.875], [3.2744, 6.906, 15.9032], [4.6721, 4.5659, 15.9736], [5.0845, -0.0168, 11.9083], [7.6268, -0.0139, 13.2761], [6.1848, 2.2557, 13.2668], [8.7002, 2.2917, 14.875], [6.129, 2.2613, 15.9756], [7.6428, -0.0042, 15.9031], [7.2566, 4.5869, 11.9196], [9.7735, 4.597, 13.2766], [8.3456, 6.8563, 13.2765], [10.8766, 6.8758, 14.888], [8.3303, 6.8456, 15.9033], [9.7572, 4.5883, 15.9036], [3.6282, 2.287, 17.3399], [3.626, 2.2913, 11.8812], [0.0497, 0.0315, 14.6442], [5.8026, 6.8755, 11.9586], [2.142, 4.639, 14.6487], [8.7002, 2.2916, 11.9586], [5.1088, -0.0546, 14.6473], [10.8772, 6.8753, 11.9416], [7.2015, 4.5524, 14.6441], [3.6255, 2.2918, 14.5984]]}}}, {"form": 2, "energy, eV": {"r²SCAN": 0.44, "PBEsol": 0.58, "RPBE": 0.45}, "in r²SCAN": {"parts": [{"part": "Nb adatom", "height over the top": 1.09, "straight beneath": "Nb, 2.5 down", "neighbours": {"Nb": "1 at 2.49", "Al": "4 at 2.75"}}]}}, {"form": 3, "energy, eV": {"r²SCAN": 0.54, "PBEsol": 0.63, "RPBE": 0.52}, "in r²SCAN": {"parts": [{"part": "Nb on Al's site", "site's depth under the top": 0.0}, {"part": "Al adatom", "height over the top": 1.25, "straight beneath": "Al, 2.6 down", "neighbours": {"Al": "1 at 2.58, 1 at 2.73, 1 at 2.75, 1 at 2.84", "Nb": "1 at 2.77"}}], "the parts' distances from each other, from an antisite's lattice site": [2.9]}}, {"form": 4, "energy, eV": {"r²SCAN": 0.64, "PBEsol": 0.98, "RPBE": 0.76}, "in r²SCAN": {"parts": [{"part": "Nb adatom", "height over the top": 1.22, "straight beneath": "Al, 2.5 down", "neighbours": {"Al": "1 at 2.54, 4 at 2.71"}, "moment": 0.87}]}}, {"form": 5, "energy, eV": {"r²SCAN": 0.83, "PBEsol": 0.86, "RPBE": 0.76}, "in r²SCAN": {"parts": [{"part": "Nb on Al's site", "site's depth under the top": 0.0}, {"part": "Al adatom", "height over the top": 1.38, "straight beneath": "Nb, 8.0 down", "neighbours": {"Al": "1 at 2.64, 1 at 2.77, 1 at 2.99, 1 at 3.32", "Nb": "1 at 2.76, 1 at 2.78"}}], "the parts' distances from each other, from an antisite's lattice site": [3.17]}}], "hops, with energies likewise": [{"hop": 1, "from form": 5, "to form": 3, "moves": ["Al goes 3.26 Å"], "saddle, eV": {"r²SCAN": 0.97, "PBEsol": 1.02, "RPBE": 0.91}}, {"hop": 2, "from form": 4, "to form": 2, "moves": ["Nb goes 2.71 Å"], "saddle, eV": {"r²SCAN": 0.92, "PBEsol": 1.14, "RPBE": 1.02}, "r²SCAN Vineyard prefactor from form 1, THz": 0.81}, {"hop": 3, "from form": 3, "to form": 2, "moves": ["Al goes 2.79 Å, from off the sites to Al's site", "Nb goes 2.74 Å, from Al's site to off the sites"], "saddle, eV": {"r²SCAN": 1.47, "PBEsol": 1.51, "RPBE": 1.43}, "r²SCAN Vineyard prefactor from form 1, THz": 5.8}, {"hop": 4, "from form": 3, "to form": 5, "moves": ["Al goes 2.76 Å, from Al's site to off the sites", "Al goes 2.73 Å, from off the sites to Al's site"], "saddle, eV": {"r²SCAN": 1.46, "PBEsol": 1.46, "RPBE": 1.4}, "r²SCAN Vineyard prefactor from form 1, THz": 4.3}], "directions": {"along [-110]": {"the hops in one period of r²SCAN's route, each in some orientation and sense": [2, 2], "limiting hop": {"r²SCAN": 2, "PBEsol": 2, "RPBE": 2}, "migration barrier, eV": {"r²SCAN": 0.92, "PBEsol": 1.14, "RPBE": 1.02, "spread": "0.23 eV, or 22% of their mean size"}, "form 1 isn't on this route, whose barrier from its own lowest form is, in eV": {"r²SCAN": 0.48, "PBEsol": 0.56, "RPBE": 0.57}, "activation energy, with its formation, eV": {"r²SCAN": 3.14, "PBEsol": 3.23, "RPBE": 2.96, "spread": "0.27 eV, or 9% of their mean size"}, "rates": {"r²SCAN unstable mode, i THz": 1.3, "r²SCAN Vineyard prefactor from form 1, in the fixed cell, THz": 0.81, "log10 of the passages over one such saddle each way, per second, over the number of defects in the lowest form": {"100 °C": {"r²SCAN": -0.5, "PBEsol": -3.5, "RPBE": -1.9, "spread": 3.0}, "300 °C": {"r²SCAN": 3.9, "PBEsol": 1.9, "RPBE": 2.9, "spread": 2.0}, "400 °C": {"r²SCAN": 5.1, "PBEsol": 3.4, "RPBE": 4.3, "spread": 1.7}}}, "log10 of the defect's own diffusion coefficient at 300 °C, in cm²/s": {"r²SCAN": -11.0, "PBEsol": -13.0, "RPBE": -11.9}, "log10 of δD, in cm³/s": {"100 °C": {"r²SCAN": -51.7, "PBEsol": -52.9, "RPBE": -49.2, "spread": 3.7}, "300 °C": {"r²SCAN": -36.9, "PBEsol": -37.7, "RPBE": -35.3, "spread": 2.4}, "400 °C": {"r²SCAN": -32.8, "PBEsol": -33.4, "RPBE": -31.4, "spread": 2.0}}, "limiting saddle, in r²SCAN": {"moving atoms": [{"element": "Nb", "off the straight line": 0.12, "neighbours": {"Al": "1 at 2.51, 2 at 2.64, 2 at 2.90", "Nb": "1 at 2.95"}, "Bader charge": -0.98, "moment": 1.21}], "structure": {"elements, in order": "Al24Nb8Al24Nb9", "positions": [[0.0, 0.0, 6.5], [2.5372, 0.0, 7.8557], [1.0884, 2.2919, 7.8557], [3.6257, 2.2919, 9.2114], [1.0884, 2.2919, 10.5671], [2.5372, 0.0, 10.5671], [2.1769, 4.5838, 6.5], [4.7141, 4.5838, 7.8557], [3.2653, 6.8757, 7.8557], [5.8025, 6.8757, 9.2114], [3.2653, 6.8757, 10.5671], [4.7141, 4.5838, 10.5671], [5.0744, 0.0, 6.5], [7.6117, 0.0, 7.8557], [6.1629, 2.2919, 7.8557], [8.7001, 2.2919, 9.2114], [6.1629, 2.2919, 10.5671], [7.6117, 0.0, 10.5671], [7.2513, 4.5838, 6.5], [9.7885, 4.5838, 7.8557], [8.3397, 6.8757, 7.8557], [10.877, 6.8757, 9.2114], [8.3397, 6.8757, 10.5671], [9.7885, 4.5838, 10.5671], [3.6257, 2.2919, 6.5], [0.0, 0.0, 9.2114], [5.8025, 6.8757, 6.5], [2.1769, 4.5838, 9.2114], [8.7001, 2.2919, 6.5], [5.0744, 0.0, 9.2114], [10.877, 6.8757, 6.5], [7.2513, 4.5838, 9.2114], [-0.0135, -0.0068, 11.9], [2.525, -0.0178, 13.2735], [1.0602, 2.2794, 13.2598], [3.6586, 2.2397, 14.5087], [0.9466, 2.2074, 15.9383], [2.5644, 0.1444, 15.9619], [2.1706, 4.5936, 11.9515], [4.7375, 4.6038, 13.2598], [3.2682, 6.8768, 13.2723], [5.8262, 6.9381, 14.819], [3.2756, 6.9083, 15.9105], [4.8512, 4.6757, 15.9382], [5.0795, -0.0079, 11.9082], [7.602, -0.0104, 13.249], [6.1842, 2.2953, 13.2734], [8.6336, 2.2973, 14.819], [6.0207, 2.3293, 15.9618], [7.6046, 0.0089, 15.8668], [7.2633, 4.593, 11.9], [9.7862, 4.5816, 13.2724], [8.3533, 6.88, 13.249], [10.8908, 6.8535, 14.8747], [8.3346, 6.8859, 15.8669], [9.7546, 4.5884, 15.9106], [3.6228, 2.2965, 11.8953], [-0.0371, 0.0094, 14.6041], [5.8017, 6.8776, 11.9458], [2.2319, 4.4967, 14.8059], [8.6987, 2.2934, 11.9458], [5.0865, -0.0191, 14.6466], [10.8794, 6.8718, 11.9449], [7.2586, 4.6213, 14.6041], [3.3214, 2.7732, 16.9344]]}}}, "across [-110]": {"the hops in one period of r²SCAN's route, each in some orientation and sense": [3, 3, 4, 1], "limiting hop": {"r²SCAN": 3, "PBEsol": 3, "RPBE": 3}, "migration barrier, eV": {"r²SCAN": 1.47, "PBEsol": 1.51, "RPBE": 1.43, "spread": "0.08 eV, or 5% of their mean size"}, "form 1 isn't on this route, whose barrier from its own lowest form is, in eV": {"r²SCAN": 1.04, "PBEsol": 0.93, "RPBE": 0.98}, "activation energy, with its formation, eV": {"r²SCAN": 3.7, "PBEsol": 3.6, "RPBE": 3.37, "spread": "0.33 eV, or 9% of their mean size"}, "rates": {"r²SCAN unstable mode, i THz": 3.5, "r²SCAN Vineyard prefactor from form 1, in the fixed cell, THz": 5.8, "log10 of the passages over one such saddle each way, per second, over the number of defects in the lowest form": {"100 °C": {"r²SCAN": -7.2, "PBEsol": -7.7, "RPBE": -6.6, "spread": 1.1}, "300 °C": {"r²SCAN": -0.2, "PBEsol": -0.5, "RPBE": 0.2, "spread": 0.7}, "400 °C": {"r²SCAN": 1.7, "PBEsol": 1.4, "RPBE": 2.0, "spread": 0.6}}}, "log10 of the defect's own diffusion coefficient at 300 °C, in cm²/s": {"r²SCAN": -15.0, "PBEsol": -15.3, "RPBE": -14.6}, "log10 of δD, in cm³/s": {"100 °C": {"r²SCAN": -58.3, "PBEsol": -56.9, "RPBE": -53.9, "spread": 4.4}, "300 °C": {"r²SCAN": -40.9, "PBEsol": -40.0, "RPBE": -38.0, "spread": 2.9}, "400 °C": {"r²SCAN": -36.1, "PBEsol": -35.3, "RPBE": -33.6, "spread": 2.5}}, "limiting saddle, in r²SCAN": {"moving atoms": [{"element": "Al", "off the straight line": 0.85, "neighbours": {"Nb": "1 at 2.61, 1 at 2.68", "Al": "1 at 2.73, 1 at 2.79, 1 at 2.96, 1 at 3.17"}}, {"element": "Nb", "off the straight line": 0.67, "neighbours": {"Nb": "1 at 2.58", "Al": "1 at 2.61, 1 at 2.63, 1 at 2.84, 1 at 2.94, 1 at 2.98"}, "moment": 0.89}], "structure": {"elements, in order": "Al24Nb8Al24Nb9", "positions": [[0.0, 0.0, 6.5], [2.5372, 0.0, 7.8557], [1.0884, 2.2919, 7.8557], [3.6257, 2.2919, 9.2114], [1.0884, 2.2919, 10.5671], [2.5372, 0.0, 10.5671], [2.1769, 4.5838, 6.5], [4.7141, 4.5838, 7.8557], [3.2653, 6.8757, 7.8557], [5.8025, 6.8757, 9.2114], [3.2653, 6.8757, 10.5671], [4.7141, 4.5838, 10.5671], [5.0744, 0.0, 6.5], [7.6117, 0.0, 7.8557], [6.1629, 2.2919, 7.8557], [8.7001, 2.2919, 9.2114], [6.1629, 2.2919, 10.5671], [7.6117, 0.0, 10.5671], [7.2513, 4.5838, 6.5], [9.7885, 4.5838, 7.8557], [8.3397, 6.8757, 7.8557], [10.877, 6.8757, 9.2114], [8.3397, 6.8757, 10.5671], [9.7885, 4.5838, 10.5671], [3.6257, 2.2919, 6.5], [0.0, 0.0, 9.2114], [5.8025, 6.8757, 6.5], [2.1769, 4.5838, 9.2114], [8.7001, 2.2919, 6.5], [5.0744, 0.0, 9.2114], [10.877, 6.8757, 6.5], [7.2513, 4.5838, 9.2114], [0.009, 0.0102, 11.8976], [2.5442, 0.0065, 13.4647], [1.0647, 2.2925, 13.2671], [1.2581, 2.0903, 15.9135], [1.4201, -0.5672, 16.7627], [2.1699, 4.5783, 11.911], [4.7113, 4.5854, 13.249], [3.2479, 6.8709, 13.2537], [5.7562, 6.8221, 14.6899], [3.2586, 6.867, 15.9012], [4.7232, 4.562, 15.9186], [5.0566, -0.0214, 11.881], [7.6185, -0.0082, 13.2164], [6.1929, 2.304, 13.2696], [8.7145, 2.2845, 14.8635], [6.1231, 2.2904, 15.9709], [7.5786, -0.0071, 15.8193], [7.2626, 4.5933, 11.9175], [9.7846, 4.5895, 13.2544], [8.3504, 6.8809, 13.284], [10.8495, 6.8574, 14.8188], [8.1881, 7.0707, 15.98], [9.7817, 4.5753, 15.8827], [3.6349, 2.3568, 14.6374], [3.6275, 2.2891, 11.9164], [-0.0639, -0.0387, 14.594], [5.8042, 6.8811, 11.931], [2.1557, 4.5998, 14.6491], [8.6978, 2.2969, 11.9438], [5.1064, 0.0114, 14.566], [10.8787, 6.865, 11.9239], [7.2658, 4.5962, 14.6546], [3.7242, 0.6606, 16.645]]}}}}, "for reference, copper's adatom on (111), calculated alike": {"migration barrier, eV": {"r²SCAN": 0.05, "PBEsol": 0.05, "RPBE": 0.05}, "activation energy, with its formation, eV": {"r²SCAN": 0.94, "PBEsol": 0.99, "RPBE": 0.75}}, "doubts": ["Some of these results are doubtful; see the notes after them."], "notes_on_the_results": {"doubts": ["Some of its structures, but not all, have moments on the slab's held underside, and their magnetism lowers them by up to 0.18 eV in r²SCAN. So that much of its energies' differences may not be the defect's own.", "The search found other magnetic states, lower by up to 0.18 eV in r²SCAN and 0.04 eV in RPBE. Their energies are used, but their structures weren't relaxed again. r²SCAN tends to overstate metals' magnetism."]}, "run_times": ["r²SCAN relaxation of the crystal, and its stresses in each functional, in the DFT code (4 atoms): 45 s on 16 vCPUs (AMD EPYC).", "r²SCAN relaxation of the clean face in the DFT code (16 atoms): 22 s on 16 vCPUs (Intel Xeon).", "r²SCAN relaxation (64 atoms): 25 s on 16 vCPUs (Intel Xeon).", "r²SCAN single point, with a search for lower electronic states, in the DFT code, 7 runs (64 to 65 atoms): 338 to 697 s each on 16 vCPUs (AMD EPYC, Intel Xeon 6975P-C).", "PBEsol single point, with a search for lower electronic states, in the DFT code, 9 runs (64 to 65 atoms): 66 to 277 s each on 16 vCPUs (AMD EPYC 9755, Intel Xeon, Intel Xeon 6975P-C, Intel Xeon Platinum 8375C).", "RPBE single point, with a search for lower electronic states, in the DFT code, 9 runs (64 to 65 atoms): 89 to 204 s each on 16 vCPUs (AMD EPYC 9755, Intel Xeon, Intel Xeon 6975P-C, Intel Xeon Platinum 8375C).", "r²SCAN vibrations in the DFT code (64 atoms): 172 s on 16 vCPUs (AMD EPYC).", "search for forms and paths on a learned potential (65 atoms): 411 s on 16 vCPUs (AMD EPYC).", "r²SCAN single points on proposed structures in the DFT code, 3 runs (65 atoms): 48 to 161 s each on 16 vCPUs (AMD EPYC, AMD EPYC 9755, Intel Xeon).", "r²SCAN relaxation, 6 runs (65 atoms): 8 to 12 s each on one H100.", "r²SCAN climbing-image elastic band in the DFT code, 4 runs (65 atoms): 21 to 29 s each on one H100.", "RPBE single point, with a search for lower electronic states, in the DFT code (65 atoms): 17 s on one H100.", "r²SCAN single point, with a search for lower electronic states, in the DFT code, 3 runs (65 atoms): 23 to 37 s each on one H100.", "r²SCAN vibrations in the DFT code (65 atoms): 48 s on one H100.", "PBEsol single point, with a search for lower electronic states, in the DFT code (65 atoms): 15 s on one H100.", "r²SCAN vibrations, for some of the atoms, in the DFT code, 5 runs (65 atoms): 37 to 51 s each on one H100."]}